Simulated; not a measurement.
{"formula": "Ba6SnNb4O18", "space_group": "R-3m", "property": "surface energy and band edges", "of": {"face": "(1 0 -1 4)", "termination": "BaO, with Ba at 0.47 Å beneath it as cut"}, "method": {"name": "r²SCAN on a slab, with HSE06 for the band edges that are marked so", "program": "dft", "known_error": "In our tests on ten faces, ionisation energies were on average 0.4 eV off in HSE06 and 0.8 in r²SCAN, and up to 1.1 and 1.7 too low (MgO), and seven faces' affinities 0.3 and 0.4 eV off on average, and up to 0.9 and 1.2; the surface energy is untested."}, "notes": ["The band edges are the crystal's own, and leave out the face's states in the gap.", "The cut breaks 26.3 Ba–O (2.71 to 2.95 Å) and 4.4 Nb–O (2.07 to 2.26 Å) bonds per nm², for the two new faces together.", "The slab is bare and stoichiometric. A learned potential (PET-OMat) chose its cut and starting positions, from which r²SCAN relaxed it, with its middle held. A reconstruction may have been missed.", "The values leave out spin–orbit coupling.", "The remaining notes are on the crystal's structure and ground state.", "In a wide-gap oxide of Ti, V, Nb, Ta, Mo or W, the gap in r²SCAN is typically 0 to 15% below the measured edge of absorption, by our tests."], "structure": {"cell": {"a": 5.816, "c": 42.607}, "sites": [["Ba", "6c", 0, 0, 0.086], ["Ba", "6c", 0, 0, 0.1864], ["Ba", "6c", 0, 0, 0.3614], ["Sn", "3a", 0, 0, 0], ["Nb", "6c", 0, 0, 0.2762], ["Nb", "6c", 0, 0, 0.4492], ["O", "18h", 0.1635, 0.8365, 0.6944], ["O", "18h", 0.1636, 0.8364, 0.2521], ["O", "18h", 0.1634, 0.8366, 0.5313]], "relaxed_in": "r²SCAN", "starting_structure": "a calculated one from the Materials Cloud three-dimensional crystals database, as copied in the data set Massive Atomic Diversity", "slab": {"atoms": 145, "thickness_A": 22.8, "surface_cell": {"a": 5.82, "b": 15.71, "gamma": 90.0}}}, "values": {"surface_energy_J_per_m2": 1.01, "ionisation_energy_eV": 4.97, "electron_affinity_eV": 1.2, "ionisation_energy_hse06_eV": 5.66, "electron_affinity_hse06_eV": 0.89, "gap_at_face_eV": 3.27, "filled_surface_states_above_valence_top_eV": 0.5, "tensile_surface_stress_averaged_over_directions_N_per_m": 1.0, "outer_atoms_move_out_from_slab_middle_A": {"Ba": -0.14, "O": -0.06}}, "ground_state": {"method": "r²SCAN", "program": "dft", "energy_above_hull_meV_per_atom": 0, "magnetic_order": "none"}, "run_times": {"this_property": ["The learned potential PET-OMat, first guess at the structure, which DFT may not use (29 atoms): 14 s on 4 vCPUs (AMD EPYC).", "The learned potential PET-OMat, screening and relaxations of candidate slabs, 4 runs: from 2.0 min (at most 128 atoms, 1 face) to 7.2 min (at most 128 atoms, 12 faces) on 16 vCPUs, summing to 17 min.", "r²SCAN relaxation in a fixed cell, 8 runs (cell with vacuum): from 10 s (29 atoms, 9 k-points, 5 steps) to 2.9 min (145 atoms, 3 k-points, 7 steps) on 16 vCPUs, summing to 9.5 min.", "r²SCAN single point, 4 runs (29 atoms): from 17 s (9 k-points, cell with vacuum) to 40 s (48 k-points) on 4 vCPUs (Intel Xeon), summing to 94 s.", "r²SCAN single point, 13 runs: from 21 s (58 atoms, 16 k-points, cell with vacuum) to 2.9 min (145 atoms, 8 k-points, cell with vacuum) on 16 vCPUs, summing to 16 min.", "r²SCAN single point with band energies, 4 runs (cell with vacuum): from 30 s (58 atoms, 16 k-points, bands at 12 k-points) to 7.0 min (145 atoms, 8 k-points, bands at 12 k-points) on 16 vCPUs, summing to 13 min.", "r²SCAN single point with band energies, 2 runs (29 atoms, bands at 1 k-point): 8 s (16 k-points) and 9 s (25 k-points) on 4 vCPUs (Intel Xeon).", "HSE06 single point with band energies (29 atoms, 16 k-points, bands at 5 k-points): 33 s on 16 vCPUs (AMD EPYC).", "HSE06 single point, 4 runs (cell with vacuum): from 33 s (29 atoms, 9 k-points) to 5.9 min (87 atoms, 3 k-points) on 16 vCPUs, summing to 12 min.", "Together these used 18 vCPU-hours.", "These runs were for 4 cuts of its faces together."]}}